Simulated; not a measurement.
{"material": "rutile TiO₂ with 1 Dy for Ti and 1 F for O in 16 formula units, in the lowest arrangement found, stress-free", "wanted": "its energy against competing phases", "series": ["rutile TiO₂ with 1 M for Ti and 1 F for O in 16 formula units, in the lowest arrangement found, stress-free: M changes", "rutile TiO₂ with n times 1 Dy for Ti and 1 F for O, in the lowest arrangement found, stress-free: the share changes", "rutile TiO₂ with 1 Dy for Ti in 16 formula units, made neutral, in the lowest arrangement found, stress-free: what makes it neutral changes"], "method": "Plane-wave PAW DFT in VASP 6.6.1 (a patched build, r10), at 0 K and without spin, in a neutral periodic cell, Ti₁₅DyO₃₁F. It has a cutoff of 600 eV, mostly the GW potentials, a correction for Pulay stress, and 8 k-points, moved a quarter of a step off Γ. The 4f shell of Dy is held in the core. The learned potential PET-MAD relaxed all 8 distinct arrangements of the added and missing atoms. It then searched for distortions from 178 shaken starts, and PBEsol relaxed its lowest 6 minima and went on from the lowest. The arrangements had two searches, of which the second and longer favoured symmetric ones, and replaced the first only if PBEsol put it 3 meV per formula unit lower. Each functional relaxed the atoms and the lattice itself, and went on downhill wherever a vibration at Γ was unstable, alone or with a strain, whose stiffness was taken from the learned potential. So only distortions with this cell's period were tried. Each other phase has its own search and relaxations, in a cell and on a k-mesh of its own. The α-PbO₂-type cell had no test of its vibrations in DFT. HSE06's energies are for the r²SCAN+rVV10 structures, as PBEsol's on a fine k-mesh plus the hybrid's change from it on a coarse one.", "definitions": "A formula unit is that of the undoped host, TiO₂, with its share of any added or missing atoms. Energies have no zero-point or thermal part, and no surfaces. A cell's framework is the bonds of the cations on Ti's sites, up to 1.3 times each one's mean length. The cell counts as its phase while it keeps most of the ideal framework's bonds, gains few others, and keeps roughly its shape, so it may be tilted, distorted, or rebuilt around a dopant. Coordinations are Hoppe's effective ones.", "known_errors": ["Against measurements, where the first method is judged by marks that were set beforehand.", "The enthalpy from undoped rutile to anatase, brookite and α-PbO₂-type TiO₂, in r²SCAN+rVV10, PBEsol, the LDA and HSE06: 3 changes are off by 169%, 287%, 240% and 305% of their mean size (mark 50%); the sign is right in 0, 0, 0 and 0 of 3 (mark 100%). That misses.", "Every method here puts undoped anatase, brookite and α-PbO₂-type TiO₂ below rutile, though all three are measured to lie above it.", "In four cases, finer k-meshes moved these energies by up to 1.5 meV per formula unit (6% of that difference), and HSE06's by up to 4 meV (1% of that one).", "A doped cell is one arrangement, and not an average over them. So the arrangement, and the cell's shape, can decide the sign of a change, and of a trend with the share.", "The learned potential slightly favours polar forms. Of the first 135 cells that were searched again from another seed, two ended lower, by 1 and 4 meV per formula unit. "], "the anatase phase's energy over the rutile one's, in meV per formula unit": {"r²SCAN+rVV10": -7.5, "PBEsol": -65.8, "LDA": -37.5, "HSE06": -100.0, "methods_agree_on_the_sign": "yes"}, "the α-PbO₂-type phase's energy over the rutile one's, in meV per formula unit": {"r²SCAN+rVV10": -44.0, "PBEsol": -34.8, "LDA": -46.4, "HSE06": -21.0, "methods_agree_on_the_sign": "yes"}, "changes": {"from": "rutile TiO₂, stress-free", "the anatase phase's energy over the rutile one's, in meV per formula unit": {"r²SCAN+rVV10": -3.2, "PBEsol": -3.0, "LDA": -2.9, "HSE06": -8.7, "methods_agree_on_the_sign": "yes"}, "the α-PbO₂-type phase's energy over the rutile one's, in meV per formula unit": {"r²SCAN+rVV10": -17.4, "PBEsol": -12.4, "LDA": -17.9, "HSE06": -14.8, "methods_agree_on_the_sign": "yes"}}, "each_phase_in_r²SCAN+rVV10": {"rutile": {"space_group": "Cm", "a_b_c_A": [4.618, 4.617, 2.998], "volume_per_formula_unit_A3": 31.95, "mean_bond_A_and_coordination": {"Ti": [1.947, 5.7], "Dy": [2.191, 6.0]}, "framework's_bonds": {"ideal": 96, "lost": 0, "new": 0}, "largest_shift_from_an_ideal_site_A": 0.32, "HSE06_gap_eV": 3.51}, "anatase": {"space_group": "Pm", "a_b_c_A": [3.779, 3.802, 9.767], "volume_per_formula_unit_A3": 35.08, "mean_bond_A_and_coordination": {"Ti": [1.942, 5.8], "Dy": [2.194, 5.8]}, "framework's_bonds": {"ideal": 96, "lost": 1, "new": 0}, "largest_shift_from_an_ideal_site_A": 0.62, "HSE06_gap_eV": 3.71}, "α-PbO₂-type": {"space_group": "P1", "a_b_c_A": [4.587, 5.512, 4.929], "volume_per_formula_unit_A3": 31.15, "mean_bond_A_and_coordination": {"Ti": [1.939, 5.4], "Dy": [2.186, 5.8]}, "framework's_bonds": {"ideal": 96, "lost": 0, "new": 0}, "largest_shift_from_an_ideal_site_A": 0.34, "HSE06_gap_eV": 4.33}}, "run_times": ["a search with the learned potential PET-MAD, 3 runs (48 atoms): 143 to 226 s each on 16 vCPUs (Intel Xeon).", "a search with the learned potential PET-MAD, 3 runs (48 atoms): 192 to 548 s each on 32 vCPUs (AMD EPYC, Intel Xeon).", "PBEsol relaxation in VASP, 19 runs (48 atoms): 137 to 1,333 s each on 32 vCPUs (AMD EPYC, Intel Xeon).", "PBEsol forces on displaced atoms in VASP, 27 runs (48 atoms): 1,078 to 3,198 s each on 32 vCPUs (AMD EPYC, Intel Xeon).", "r²SCAN+rVV10 relaxation in VASP, 4 runs (48 atoms): 1,411 to 2,369 s each on 32 vCPUs (AMD EPYC).", "PBEsol permittivity and Born charges by perturbation theory in VASP, 3 runs (48 atoms): 2,384 to 3,430 s each on 32 vCPUs (AMD EPYC, Intel Xeon).", "r²SCAN+rVV10 forces on displaced atoms in VASP, 14 runs (48 atoms): 869 to 2,042 s each on 32 vCPUs (AMD EPYC, Intel Xeon).", "r²SCAN+rVV10 relaxation under constant forces in VASP, 3 runs (48 atoms): 1,890 to 2,620 s each on 32 vCPUs (AMD EPYC, Intel Xeon).", "r²SCAN+rVV10 levels on a fine mesh in VASP (48 atoms): 1,806 s on 32 vCPUs (AMD EPYC).", "PBEsol relaxation under constant forces in VASP (48 atoms): 958 s on 32 vCPUs (Intel Xeon).", "PBEsol levels on a fine mesh in VASP, 4 runs (48 atoms): 511 to 1,003 s each on 32 vCPUs (AMD EPYC, Intel Xeon).", "LDA relaxation in VASP, 4 runs (48 atoms): 212 to 863 s each on 32 vCPUs (AMD EPYC, Intel Xeon).", "LDA forces on displaced atoms in VASP, 12 runs (48 atoms): 222 to 2,121 s each on 32 vCPUs (AMD EPYC, Intel Xeon).", "LDA permittivity and Born charges by perturbation theory in VASP (48 atoms): 2,459 s on 32 vCPUs (AMD EPYC).", "LDA relaxation under constant forces in VASP, 2 runs (48 atoms): 627 to 1,238 s each on 32 vCPUs (AMD EPYC).", "LDA levels on a fine mesh in VASP (48 atoms): 1,085 s on 32 vCPUs (AMD EPYC).", "HSE06 single point in VASP, 3 runs (48 atoms): 1,349 to 2,081 s each on 32 vCPUs (AMD EPYC, Intel Xeon).", "dielectric-dependent hybrid single point in VASP (48 atoms): 2,190 s on 32 vCPUs (Intel Xeon)."]}